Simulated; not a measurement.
{"property": "adsorption energy beyond DFT", "adsorbate": "AlMe3", "adsorbate_name": "trimethylaluminium", "adsorbate_formula": "C3H9Al", "surface": "a free monolayer of MoS₂", "series": ["Adsorption of the methylaluminium chlorides on a free monolayer of MoS₂, changing the number of Cl", "Adsorption of compounds of Al on a free monolayer of MoS₂, changing the ligands", "Adsorption of the compounds MMe3 on a free monolayer of MoS₂, changing the central atom M", "Adsorption of AlMe3 on layered materials, changing the material"], "definition": "The energy of the slab with one adsorbate, less those of the relaxed clean slab and the free adsorbate, so that a negative one means binding. It has no zero-point, thermal or spin–orbit term.", "slab": "The sheet has the bulk crystal's lattice, and one atom is held so that it can't drift. Its cell has 32 S and 16 Mo, and one adsorbate on one side, which is 0.72 per nm².", "structures": "A value beyond DFT is from single points on r²SCAN+rVV10's lattice and structures, and not at its own minimum. The structure with the adsorbate is the lowest found in which it stays whole, from poses that learned potentials proposed. Its Al is near enough to the surface's S for a long or partial bond.", "methods": {"RPA": "Exact exchange and the RPA's correlation on PBEsol's orbitals, with PAW, cutoffs of 570 eV for the orbitals and 200 eV for the response, and the DFT code's own corrections for that cutoff and for the mesh. It takes the whole slab, without spin, in a cell 18 Å high, with the k-point (0.5, 0.5), and the free adsorbate in a box. rSE adds renormalised single excitations.", "the functionals": "Plane-wave PAW DFT, with a dipole correction and Gaussian smearing of 0.01 eV, extrapolated to none. r²SCAN+rVV10 relaxed the slabs at a cutoff of 570 eV with a shifted 2×2 mesh. rev-vdW-DF2, RPBE-D3, HSE06-D3 and ωB97M-V are self-consistent single points on those structures, at 510 eV (570 for ωB97M-V). D3 is the dftd3 library's, with zero damping for RPBE and Becke–Johnson damping for HSE06. The free adsorbate is in a box, at Γ, relaxed from a conformer that the learned potential OrbMol chose. The DFT code's cutoffs are the middle of a smooth edge, and its single points have its search for lower electronic states. The slab's runs have no spin, and that with the adsorbate was tested for a magnetic state."}, "known_errors": {"beyond DFT": "This sort of face and adsorbate is unchecked against measurements. In 76 adsorptions on covalent faces, mostly weak ones (with a median of 0.4 eV), correcting a cluster to CCSD(T) moved RPA+rSE by 0.03 eV (6%) on average, and the RPA alone lay 0.09 eV (17%) from the result. In tests of convergence alone, a finer mesh or a higher response cutoff moved the RPA by 0.01 eV (1%) on average.", "the functionals": "Against 9 measured energies of hydrocarbons, N₂ and CO on graphite or graphene, r²SCAN+rVV10 passed our check. It missed them by 0.01 eV on average (3% of their mean), and changes between like cases by 0.02 eV (7%). The other methods' errors in the energies were 6% in rev-vdW-DF2 and 6% in RPBE-D3. None of those adsorbates had Al, so this case counts as unchecked. In 76 adsorptions of molecules on silicon and, less often, its oxide and nitride, mostly weak ones, the mean differences from our values corrected to CCSD(T) were 8% (0.05 eV) for r²SCAN+rVV10, 10% for rev-vdW-DF2, 12% for ωB97M-V, 15% for RPBE-D3 and 17% for HSE06-D3. In 70 random cases, two searches that were at least as thorough as this one differed by over 0.05 eV in five (by up to 1.2 eV, or about 50%), and in a sixth only one of them found a minimum with the molecule whole. So a lower structure is missed in a few per cent or more. In 25 cases, 1.3 to 2 times the area moved the energy by 0.02 eV on average (1%), and 0.19 at most. In 27 cases on nine crystalline faces, a slab half as thick again moved it by 0.01 eV on average (1%) and 0.08 at most, but on rutile TiO₂(110) the thickness moved it by up to 0.3 eV (12%)."}, "notes": ["The energies count from a single molecule, but its vapour can be largely dimers or larger clusters, from which it would bind less strongly."], "adsorption_energy_eV": {"RPA+rSE": -0.55, "RPA": -0.4, "r²SCAN+rVV10": -0.54, "rev-vdW-DF2": -0.51, "RPBE-D3": -0.59, "HSE06-D3": -0.78, "ωB97M-V": -0.61}, "agreement": "All the methods agree on the sign.", "parts_of_RPA+rSE_eV": {"without_correlation": 0.66, "RPA_correlation": -1.06, "single_excitations": -0.15}, "structure": {"about": "In Å, from the slab's nearest atom, with z along the outward normal.", "cell_ang": [[12.693, 0.0, 0.0], [-6.346, 10.992, 0.0], [0.0, 0.0, 24.0]], "adsorbate": ["Al 0.00 0.00 2.80", "C -1.13 -1.57 3.11", "H -1.27 -1.63 4.20", "H -0.69 -2.52 2.80", "H -2.14 -1.51 2.68", "C -0.79 1.77 3.11", "H -1.84 1.86 2.80", "H -0.24 2.61 2.68", "H -0.77 1.92 4.20", "C 1.93 -0.19 3.11", "H 2.53 0.67 2.80", "H 2.05 -0.27 4.20", "H 2.38 -1.09 2.68"], "nearest_atoms_of_the_slab": ["S 0.00 0.00 0.00", "S 3.19 0.00 -0.03", "S -1.59 -2.76 -0.03", "S -1.59 2.76 -0.03", "S -3.18 0.00 -0.01", "S 1.59 2.75 -0.01", "S 1.59 -2.75 -0.01", "S 0.00 5.50 -0.02", "S -4.76 -2.75 -0.02", "S 4.76 -2.75 -0.02"]}, "run_times": ["the RPA on PBEsol's orbitals, in the DFT code, 2 runs (48 to 61 atoms): 45 to 49 s each on one H200.", "the RPA on PBEsol's orbitals, for the free adsorbate, in the DFT code (13 atoms): 27 s on one H100."]}